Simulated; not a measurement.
{"series": "The residual resistivity of amorphous Ir–O", "what_changes": "the share of O", "about": "These values are gathered from the members' own records, and the series may have further members that aren't given here. A pair of members is compared in the methods that have both. The methods disagree on it if two put it in opposite orders, each by more than any stated margin, and it's otherwise too close to tell if one is within that margin. Signs are counted likewise. A percentage is null where the mean size is within the margin. Agreement between methods doesn't show that they're right.", "quantities": [{"quantity": "the residual resistivity, in µΩ·cm", "methods_and_checks": ["The Kubo–Greenwood formula on plane-wave DFT in VASP, with our own extrapolation from an added scattering rate η to none, in three glasses of about 140 atoms that a learned potential quenched, with their atoms at rest after relaxations by a learned potential and then PBEsol. The cells' scatter leaves a value unsure by several per cent or more, in all the methods alike, so close members' order is unsure. We haven't tested the size of the glass's cell, or the speed of its quench. This method missed its lab check on glasses. r²SCAN (or PBEsol, for one with moments) was off by a factor of 1.5 on average, where our limit for passing is 1.35, against the measured resistivities of 14 amorphous alloys of transition metals with Si, Al or N. It was too low for 12 of them, and sevenfold too low for the richest in Si. It also put two of Ti with Si in the wrong order, among three pairs that differ only in composition. All were of two elements, only one had N, and none had Cu, Ru, Rh, Ir, B, C, O or two transition metals."], "members": [{"member": "20.0 at.% O", "note": "Its elements have begun to part, on the scale of the whole cell, so the value may depend on the cell's size.", "r²SCAN": 122.0, "PBEsol": 117.0, "LDA": 116.0}, {"member": "35.0 at.% O", "note": "Its elements have begun to part, on the scale of the whole cell, so the value may depend on the cell's size.", "r²SCAN": 169.0, "PBEsol": 158.0, "LDA": 157.0}], "agreement": {"margin": 10.0, "all methods": {"on_each_member's_sign": {"agree": 2, "disagree": 0}, "on_each_pair's_order": {"agree": 1, "disagree": 0}}, "PBEsol against r²SCAN": {"on_each_member's_sign": {"agree": 2, "disagree": 0}, "on_each_pair's_order": {"agree": 1, "disagree": 0}, "mean_difference": -8.0, "mean_absolute_difference_as_percent_of_the_mean_size": 5.5, "mean_absolute_difference_in_changes_between_members_as_percent_of_their_mean_size": 12.8}, "LDA against r²SCAN": {"on_each_member's_sign": {"agree": 2, "disagree": 0}, "on_each_pair's_order": {"agree": 1, "disagree": 0}, "mean_difference": -9.0, "mean_absolute_difference_as_percent_of_the_mean_size": 6.2, "mean_absolute_difference_in_changes_between_members_as_percent_of_their_mean_size": 12.8}}}]}